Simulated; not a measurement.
{"formula": "Ag2AlSnTe4", "space_group": "I-4", "property": "orbital make-up of the electronic states", "method": {"name": "r²SCAN+rVV10, with Löwdin's projections of the states", "program": "our DFT code", "known_error": "In our tests on 61 crystals, our DFT code and VASP agreed within 0.05 eV on a centre and 1 point on a share nine times in ten, but another choice of orbitals often changes a share by 10 to 60% of itself, and typically moves a centre by 0.1 eV, or by 0.3 for an early metal's d and 0.7 for a metal's p."}, "notes": ["Our DFT code projects the states on free atoms' orbitals, made orthogonal by Löwdin's method, and our own script averages over energy, so counts and shares are approximate.", "The values leave out spin–orbit coupling."], "caution": "The crystal's structure or ground state is in some doubt; see the notes after the results.", "structure": {"cell": {"a": 6.441, "c": 12.686}, "sites": [["Ag", "2a", 0, 0, 0], ["Ag", "2c", 0, 0.5, 0.25], ["Al", "2b", 0, 0, 0.5], ["Sn", "2d", 0, 0.5, 0.75], ["Te", "8g", 0.2272, 0.2512, 0.3843]], "relaxed_in": "r²SCAN+rVV10", "starting_structure": "a calculated one from the Alexandria database"}, "values": {"filled_shells": null, "shares_at_the_fermi_level_percent": null}, "ground_state": {"method": "r²SCAN+rVV10", "program": "our DFT code", "energy_above_hull_meV_per_atom": 96, "magnetic_order": "ferromagnetic", "kind_of_order_is_decided_in_this_method": false}, "notes_on_the_results": {"notes": ["A run for this analysis departs from the ground state's: a moment differs by 0.21 μB. So one of the two isn't converged, or they are in different states. For that reason its figures, which follow, don't count as the crystal's values. Filled states per atom, of the shells that this analysis covers, with their centre, and in brackets their mean energies around the 10% and the 90% mark: Ag 4d, 9.9 electrons at −4.52 eV (−5.13 to −2.80); Al 3p, 1.8 electrons at −5.76 eV (−11.99 to −2.23); Sn 5s, 1.7 electrons at −7.13 eV (−10.75 to −1.01); Sn 5p, 2.0 electrons at −4.22 eV (−10.70 to −2.05); Te 5s, 1.7 electrons at −11.95 eV (−12.50 to −8.15); Te 5p, 4.5 electrons at −3.31 eV (−5.75 to −1.23). Energies are from the Fermi level, and states are counted down to −12 eV, or −17 for Al 3p, Sn 5s, Sn 5p, Te 5s and Te 5p. A shell may have gaps between its marks, and a little weight in a distant band can pull either one far out.", "A run for this analysis departs from the ground state's: a moment differs by 0.21 μB. So one of the two isn't converged, or they are in different states. For that reason its figures, which follow, don't count as the crystal's values. States at the Fermi level, per eV and per atom of each element: Ag 4d 0.086, Al 3p 0.122, Sn 5s 0.924, Sn 5p 0.046, Te 5s 0.024 and Te 5p 0.727. So the states there are 4% Ag 4d, 3% Al 3p, 21% Sn 5s, 1% Sn 5p, 2% Te 5s, 65% Te 5p and 4% in other orbitals. All the states, of both spins, per eV and atom: 0.558 at the Fermi level. Below it they average 0.379 over 0.3 eV and 0.308 over 1.5 eV, and above it 0.381 and 0.139. Within 1.5 eV of the Fermi level, and averaged over about 0.1 eV, that density is highest (0.82) at −1.25 eV. Unaveraged, it is under 0.002, as in a gap or a very light band, from about +0.42 to +1.17 eV.", "The remaining notes are on the crystal's structure and ground state.", "The magnetic order is undecided, since no order with opposed spins was tried. DFT often gives a metal weak moments that the real one lacks, so this one's may not be real."]}, "run_times": {"this_property": ["Our DFT code, r²SCAN+rVV10 single point with density of states, 3 runs (8 atoms, 12×12×12 k-mesh for the density of states, spin-polarised): from 1.8 min (6×6×6 k-mesh) to 4.2 min (10×10×10 k-mesh) on 16 vCPUs (AMD EPYC), summing to 9.6 min."]}}